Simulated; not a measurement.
{"formula": "Ta3N5", "space_group": "Cmcm", "property": "the optical frequencies, with the atoms that move in each", "method": {"name": "lattice dynamics at Γ, starting from the crystal as relaxed in r²SCAN+D3", "program": "our DFT code", "run_in": "r²SCAN+D3", "as_run": ["Our DFT code calculated the vibrations at Γ by perturbation theory in r²SCAN+D3, for the relaxed crystal."], "in_general": "The harmonic frequencies at the zone centre of the primitive cell are calculated in the ground state's own method and magnetic order, for a metal or an insulator. They leave out the longitudinal shift, anharmonicity and the rest of the zone, so they can't show that a crystal is stable. Against 15 or more crystals' measurements, r²SCAN's and HSE06's highest frequency was typically 2 or 3% off, more if soft. Our DFT code gives the force constants, or VASP the forces on displaced atoms, from which our own scripts take them. The scripts impose the crystal's symmetry and the acoustic sum rule, and find the modes."}, "notes": ["Our DFT code calculated the vibrations at Γ by perturbation theory in r²SCAN+D3, for the relaxed crystal."], "values": {"lowest_optical_vibration_at_Γ_in_cm⁻¹": 88, "highest_vibration_at_Γ_without_the_longitudinal_shift_in_cm⁻¹": 906}, "structure": {"cell": {"a": 3.866, "b": 10.237, "c": 10.269}, "sites": [["Ta", "4c", 0, 0.1969, 0.25], ["Ta", "8f", 0, 0.1334, 0.5601], ["N", "4c", 0, 0.7632, 0.25], ["N", "8f", 0, 0.047, 0.119], ["N", "8f", 0, 0.3081, 0.0739]], "relaxed_in": "r²SCAN+D3", "starting_structure": "a measured one from the Crystallography Open Database"}, "notes_on_the_results": {"notes": ["Optical vibrations at Γ in cm⁻¹, each with the element that has the largest share of its kinetic energy: 88 (93% Ta), 90 (96% Ta), 91 (93% Ta), 100 (99% Ta), 105 (97% Ta), 121 (99% Ta), 123 (99% Ta), 128 (97% Ta), 141 (99% Ta), 158 (94% Ta), 172 (91% Ta), 184 (100% N), 185 (97% Ta), 202 (95% Ta), 234 (97% Ta), 247 (96% N), 272 (97% Ta), 277 (86% N), 282 (95% N), 305 (94% N), 323 (92% N), 326 (94% N), 405 (95% N), 412 (96% N), 472 (94% N), 475 (95% N), 505 (98% N), 519 (98% N), 525 (97% N), 532 (100% N), 550 (98% N), 551 (97% N), 562 (97% N), 594 (99% N), 597 (98% N), 612 (99% N), 620 (100% N), 697 (96% N), 702 (99% N), 711 (99% N), 752 (99% N), 790 (99% N), 862 (99% N), 875 (99% N), 906 (100% N). In a polar crystal these are the transverse frequencies.", "Each element's frequency in cm⁻¹, if one of its atoms moved in every primitive cell, all in step, with the other atoms held, as a root mean square over sites and directions: Ta 175 and N 567. That leaves out the forces between an atom and its own copies, the nearest 3.9 Å away, so an atom that moved alone could be far faster. The root mean square of all the frequencies at Γ, with the three acoustic ones as zero, is 461 cm⁻¹."]}, "run_times": {"this_calculation": ["Our DFT code, r²SCAN+D3 DFPT Γ-point phonons with their ground state (16 atoms, 80 k-points): 4.0 min on 16 vCPUs (Intel Xeon)."]}}